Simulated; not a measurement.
{"formula": "BaCoP", "space_group": "Cmce", "property": "altermagnetism and spin splitting", "method": {"name": "r²SCAN", "program": "dft", "known_error": "Its classing of a given order agreed with a second analysis for all 137 antiferromagnets in our tests, so it is as sure as the calculated order and structure."}, "notes": ["The remaining notes are on the crystal's structure and ground state.", "r²SCAN puts the magnetic metals Cr, Fe and Co too low in energy beside many of their compounds, so one that has been made can seem unstable, most of all where that element is among its competing phases.", "r²SCAN can give a metal moments that are too large, or that the real one lacks, and can choose the wrong order."], "caution": "The crystal's structure or ground state is in some doubt; see the notes after the results.", "values": {"is_altermagnet": false, "largest_spin_moment_within_a_sphere_μB": 0.9, "best_other_order_less_best_altermagnet_meV_per_magnetic_atom": -32}, "structure": {"cell": {"a": 9.925, "b": 7.383, "c": 7.366}, "sites": [["Ba", "8d", 0.1852, 0, 0], ["Co", "8f", 0, 0.1184, 0.3806], ["P", "8f", 0, 0.1733, 0.6727]], "relaxed_in": "r²SCAN", "starting_structure": "a calculated one from the Open Quantum Materials Database"}, "ground_state": {"method": "r²SCAN", "program": "dft", "energy_above_hull_meV_per_atom": 34, "magnetic_order": "antiferromagnetic"}, "notes_on_the_results": {"notes": ["In the calculated order, spins are parallel out to 2.48 Å, and opposed in half of the Co–Co pairs at 4.16 Å and in half at 5.32 Å. The real crystal's pattern can be another.", "It isn't an altermagnet, since a translation takes one spin's atoms to the other's, which makes the two spins' bands the same at every k-point. Of the orders that were searched, the best altermagnet lies 32 meV per Co higher. That compares the best order of each sort on the structure and k-points of the search's rougher runs, and so leaves out what each gains by relaxing.", "The remaining notes are on the crystal's structure and ground state.", "In its magnetic order, a distortion strains the crystal by up to 0.3% and shifts atoms by up to 0.01 Å, which is averaged out in the structure that is given."]}}